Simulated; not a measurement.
{"step": "Cu(hfac)(cod)* → Cu(cyclo[CH2CH2CHCHCH2CHCHCH])(hfac)* + H*", "abbreviations": {"cod": "1,5-cyclooctadiene, C8H12", "hfac": "hexafluoroacetylacetonate, C5HO2F6"}, "face": "η₂-CuAl(001)", "about": "Part of a network of reactions for the thermal atomic layer deposition of CuAl on itself. The slab was cut from the crystal at rev-vdW-DF2's lattice (a = 12.064, b = 4.085, c = 6.914 Å), and is 11.3 Å thick, with its lowest 70% of atoms held and Al and Cu outermost. That cell is monoclinic, with β = 124.9°. In rev-vdW-DF2 it had the lowest surface energy of 43 endings of 6 low-index faces that aren't polar, each in its smallest cell, at chemical potentials midway between those of the film's equilibria with its two neighbouring solids. In rev-vdW-DF2's tests of this slab with Cl, CO and an adatom, a finer k-mesh than the energies' moved an energy of adsorption by up to 0.02 eV (1.6%), a wider cell (where the site was the same) by 0.01 eV (1.1%), and more held layers by 0.05 eV (3.6%), where the percentages are of those energies' mean size. The film is taken to be this form of the crystal, though it may grow in another, or be amorphous.", "method": "Plane-wave PAW DFT in our DFT code. rev-vdW-DF2 made the structures and vibrations, from starts that learned potentials proposed, and r²SCAN+rVV10, optB88-vdW and RPBE are single points on those structures. optB88-vdW is close kin to rev-vdW-DF2, so their agreement shows little, and RPBE has no dispersion, so it binds large fragments too weakly. A star marks what is adsorbed. Each fragment is alone in its cell on a clean face, where a film that grows is crowded and rough. Energies are electronic, with no zero-point energy unless they say so. The slab is Al72Cu66, with its lowest 96 atoms held, in a cell of 1.48 nm² by 30 Å, with a dipole correction. Its k-mesh is 2×2 shifted for structures and 3×3 shifted for energies, which are extrapolated from a Gaussian smearing of 0.2 eV. Each energy had a search for lower electronic states. rev-vdW-DF2's also tested for a magnet, and the other methods have spin only where it found one. Wavenumbers are with the slab held still, so by the reduced mass the stretch of a bond to one of its atoms is too low, by up to about half where that atom is much the lighter. Reactants and products are each at their lowest found, and apart, from runs that aren't among those timed here. For a metal complex that any cycle doses, a whole silane, H2, O2, O3 and N2O, that is only among the forms in which it lands from the gas. Free molecules and solids were relaxed in rev-vdW-DF2 too, in cells and meshes of their own, and each method has one cutoff for them and the slab. Atoms count as bonded within 1.22 times the sum of their covalent radii plus 0.1 Å, and hollows of different stacking aren't told apart.", "search": "The learned potential PET-MAD began 18 scans and 40 guesses with the bonds half made, and refined the lowest, which it also tried at 24 other places. Another learned potential climbed from 32 copies of the lowest tops. DFT tried 1 of the lowest paths, and a lower one may exist. Moves between sites and conformers are taken to be faster than the step. One calculator jumped between all these structures, which is the likely cause of any warning on its trajectory's energy.", "known_errors": ["Against 15 barriers of small molecules on Ru, Rh, Ir and NiAl, derived from measurements (three are those of functionals that match molecular beams, one of them RPBE), the mean absolute error was 0.41 eV (46% of the mean size) in rev-vdW-DF2, 0.50 (55%) in r²SCAN+rVV10, 0.35 (39%) in optB88-vdW and 0.16 (18%) in RPBE. On average rev-vdW-DF2 put the 7 from the gas 0.56 eV (77%) too low, the 5 splittings on the surface 0.29 eV (31%) too low and the 3 recombinations 0.28 eV (22%) too high. In rev-vdW-DF2, 29 differences between them of over 0.2 eV (0.87 on average) were 58% off, and 86% had the right sign. So rev-vdW-DF2 missed our pass mark (0.2 eV and 25%, with differences under 50% off and 85% right in sign). RPBE met it. Trends between faces are barely tested. No measured case had a halogen, a precursor or a large ligand, or was on Mo or a silicide.", "In all 26 whole reactions that were checked against tabulated enthalpies (of metal halides, carbonyls and RuO₄), all four methods put the way from the gaseous precursor to the film too far uphill, by a mean 1.6 to 1.9 eV a molecule (47% to 57% of the mean size). Their spread doesn't show this error, and how it's shared among the steps is unknown.", "A random 162 steps were searched again on PET-MAD alone, about three times as hard and from another seed. In rev-vdW-DF2 its top was over 0.1 eV lower (about 14% of a typical barrier) in 24, and that much higher in 11. Only 10 of the lower ones were converged saddles that lead to the products, and those were at most 0.5 eV lower.", "As a test of the program alone, VASP made r²SCAN+rVV10 single points on the same structures for 1099 steps of smaller fragments without spin. Its barriers differed from our DFT code's by a mean 0.004 eV (0.6% of their mean size), and by at most 0.03."], "outcome": "The top is a saddle that was converged on DFT's forces, with a negative curvature along its mode. DFT relaxations from its two sides gave the structures before and after it. Those could stop at 0.05 eV/Å, so either may be a shelf and no true minimum.", "top_above_the_reactants_eV": {"rev-vdW-DF2": 0.73, "r²SCAN+rVV10": 0.77, "optB88-vdW": 0.78, "RPBE": 1.11, "range": "0.38 eV, 45% of their mean size (0.05 eV without RPBE)"}, "top_above_the_free_molecule_eV": {"rev-vdW-DF2": -2.53, "r²SCAN+rVV10": -2.78, "optB88-vdW": -2.84, "RPBE": -0.02, "range": "2.82 eV, 138% of their mean size (0.31 eV without RPBE)", "signs": "too near zero to tell"}, "reaction_energy_eV": {"rev-vdW-DF2": -0.31, "r²SCAN+rVV10": -0.21, "optB88-vdW": -0.4, "RPBE": 0.14, "range": "0.54 eV, 204% of their mean size (0.19 eV without RPBE)", "signs": "differ, but only by RPBE's"}, "rates": {"about": "By transition-state theory, at kT/h over the highest in free energy of the top and the two sides, with no tunnelling, diffusion or count of equivalent paths. Where two fragments meet, a constant is per site, and is to be multiplied by both coverages. The adsorbate's atoms vibrate harmonically on a rigid slab, with imaginary modes and those under 50 cm⁻¹ raised to that, which understates the entropy of what is loosely bound.", "°C": [200, 300, 400], "forward": {"rev-vdW-DF2_zero_point_change_to_the_top_eV": -0.24, "rev-vdW-DF2_prefactor_over_the_top_at_300_°C_per_s": "2.0e+13", "log10_rate_constant_per_s": {"rev-vdW-DF2": [8.0, 9.0, 9.7], "r²SCAN+rVV10": [7.5, 8.6, 9.4], "optB88-vdW": [7.4, 8.6, 9.4], "RPBE": [4.0, 5.7, 6.9], "range": [4.0, 3.3, 2.8], "range_without_RPBE": [0.6, 0.4, 0.3]}}, "backward": {"rev-vdW-DF2_zero_point_change_to_the_top_eV": -0.05, "rev-vdW-DF2_prefactor_over_the_top_at_300_°C_per_s": "1.8e+13", "log10_rate_constant_per_s": {"rev-vdW-DF2": [2.6, 4.5, 5.9], "r²SCAN+rVV10": [3.3, 5.1, 6.3], "optB88-vdW": [1.1, 3.3, 4.8], "RPBE": [3.4, 5.2, 6.4], "range": [2.3, 1.9, 1.6], "range_without_RPBE": [2.2, 1.8, 1.5]}}, "from_the_gas": {"about": "Of an ideal gas that is trapped at every collision, and then either leaves or takes this step, on 15 sites a nm².", "collisions_per_site_and_s_at_10_Pa": [4100.0, 3800.0, 3500.0], "log10_chance_per_collision": {"rev-vdW-DF2": [0.0, 0.0, 0.0], "r²SCAN+rVV10": [0.0, 0.0, 0.0], "optB88-vdW": [0.0, 0.0, 0.0], "RPBE": [-4.1, -4.4, -4.5], "range": [4.1, 4.4, 4.5], "range_without_RPBE": [0.0, 0.0, 0.0]}}}, "in_rev-vdW-DF2": {"apart": {"Cu(hfac)(cod)*": "Cu to 1 Al; O to 1 Al (×2); C to 1 Al", "Cu(cyclo[CH2CH2CHCHCH2CHCHCH])(hfac)*": "Cu to 3 Al and 2 Cu; C to 1 Al (×2); O to 1 Al (×2)", "H*": "H to 1 Al"}, "along_the_path": {"before": {"eV_against_the_top_on_the_structures_mesh": -1.12, "parting_C19–H21_Å": 1.11, "bonded": "Cu to 3 Al and 2 Cu; O to 1 Al (×2); C to 1 Al"}, "top": {"eV_against_the_top_on_the_structures_mesh": 0.0, "parting_C19–H21_Å": 2.06, "bonded": "Cu to 3 Al and 2 Cu; H to 1 Cu; O to 1 Al (×2); C to 1 Al"}, "after": {"eV_against_the_top_on_the_structures_mesh": -0.01, "parting_C19–H21_Å": 2.31, "bonded": "Cu to 3 Al and 2 Cu; H to 2 Al and 1 Cu; O to 1 Al (×2); C to 1 Al"}}, "at_the_top": {"bonds_to_the_slab_Å": {"Cu1–Cu(s)": [2.4, 2.71], "Cu1–Al(s)": [2.51, 2.67, 2.98], "H21–Cu(s)": [1.6], "O22–Al(s)": [1.81], "C26–Al(s)": [2.17], "O27–Al(s)": [1.77]}, "own_bonds_Å": {"Cu1–C4": 2.06, "C2–C4": 1.44, "C4–C6": 1.52, "C6–C9": 1.53, "C9–C12": 1.49, "C12–C14": 1.36, "C14–C16": 1.51, "C2–C19": 1.37, "C16–C19": 1.52, "Cu1–O22": 2.17, "O22–C23": 1.37, "C23–C24": 1.35, "C24–C26": 1.49, "C26–O27": 1.41, "C26–C28": 1.53, "C28–F29": 1.38, "C28–F30": 1.36, "C28–F31": 1.36, "C23–C32": 1.51, "C32–F33": 1.35, "C32–F34": 1.37, "C32–F35": 1.36}, "bader_charge_e": -2.97, "bader_charges_e": {"Cu1": 0.13, "C2": -0.05, "C4": -0.15, "C6": 0.06, "C9": 0.03, "C12": -0.12, "C14": -0.13, "C16": 0.05, "C19": -0.06, "O22": -1.33, "C23": 0.54, "C24": -0.02, "C26": 0.08, "O27": -1.3, "C28": 1.66, "F29": -0.67, "F30": -0.62, "F31": -0.64, "C32": 1.7, "F33": -0.63, "F34": -0.64, "F35": -0.62}, "work_function_eV": {"clean": 4.1, "with_it": 4.32}, "d_band_centre_of_the_bonded_atoms_when_clean_eV": -3.58, "largest_move_of_a_slab_atom_Å": 0.43, "wavenumbers_cm-1": "222i 35 38 45 46 54 59 61 67 82 90 94 102 117 138 150 155 162 176 191 205 233 242 265 266 294 301 309 327 349 360 381 392 461 477 488 500 512 531 546 550 600 614 627 656 681 694 700 718 723 777 782 793 828 844 858 873 880 937 942 953 961 1000 1008 1013 1021 1040 1050 1066 1098 1133 1147 1165 1166 1191 1211 1241 1244 1265 1308 1315 1322 1339 1353 1370 1379 1394 1410 1416 1439 1540 1602 1616 2825 2900 2910 2925 2961 2976 2977 2984 2998 3001 3066 3099", "structure_Å": "Cu1 0.00 0.00 1.46; C2 0.30 -2.07 3.16; H3 1.38 -2.00 2.97; C4 -0.35 -0.79 3.33; H5 0.35 -0.05 3.73; C6 -1.71 -0.66 3.99; H7 -1.78 0.37 4.38; H8 -1.75 -1.31 4.88; C9 -2.99 -0.87 3.17; H10 -2.97 -0.16 2.32; H11 -3.85 -0.54 3.78; C12 -3.37 -2.21 2.62; H13 -4.35 -2.19 2.12; C14 -2.80 -3.43 2.75; H15 -3.39 -4.27 2.35; C16 -1.58 -3.84 3.55; H17 -1.54 -4.94 3.54; H18 -1.77 -3.56 4.60; C19 -0.20 -3.34 3.14; H20 0.53 -4.14 3.00; H21 -0.71 -3.29 1.15; O22 1.91 0.94 1.88; C23 2.18 1.97 2.74; C24 1.55 3.17 2.83; H25 1.97 3.87 3.55; C26 0.35 3.62 2.09; O27 -0.50 2.55 1.74; C28 -0.43 4.56 3.01; F29 -1.56 5.08 2.40; F30 -0.88 3.97 4.15; F31 0.32 5.63 3.38; C32 3.31 1.62 3.68; F33 3.63 2.63 4.53; F34 4.46 1.29 3.01; F35 2.99 0.54 4.44; Cu(s) 0.29 0.31 -1.21; Al(s) -1.04 2.07 0.12; Al(s) 0.19 -1.94 -0.12; Cu(s) -1.81 -0.44 -0.06; Al(s) 2.48 1.01 0.16; Cu(s) -0.51 -4.34 -0.05; Al(s) 1.05 4.68 0.33"}}, "notes": ["Cu(hfac)(cod)* is taken as it lands from the gas, with no full bond from its Cu to the slab. A form with one may be much lower, and may be the one in which it lands on another face.", "Whatever has over nine atoms other than H is in a wider cell than the rest. Each energy is taken against its own cell's clean slab."], "doubts": ["Some of these results are doubtful; see the notes after them."], "notes_on_the_results": {"doubts": ["On PET-MAD the molecule broke as it landed in 25 of 112 tries, so it probably also has a faster way to split than this one."]}, "run_times": ["a search for a fragment's poses with the learned potential PET-MAD (173 atoms): 3,323 s on 16 vCPUs (Intel Xeon).", "a search for a step's saddles with the learned potential PET-MAD (173 atoms): 2,850 s on 16 vCPUs (Intel Xeon).", "rev-vdW-DF2 search for a saddle and its ends in our DFT code, with the learned potential PET-MAD choosing the steps (173 atoms): 1,372 s on 16 vCPUs (Intel Xeon).", "rev-vdW-DF2 relaxation of a slab in our DFT code (138 atoms): 83 s on 16 vCPUs (AMD EPYC).", "rev-vdW-DF2 single point on a slab in our DFT code, with a search for lower electronic states, 2 runs (138 atoms): 58 to 892 s each on 16 vCPUs (AMD EPYC, Intel Xeon).", "r²SCAN+rVV10 single point on a slab in our DFT code, with a search for lower electronic states, 2 runs (138 to 173 atoms): 311 to 571 s each on 16 vCPUs (AMD EPYC, Intel Xeon).", "optB88-vdW single point on a slab in our DFT code, with a search for lower electronic states, 2 runs (138 to 173 atoms): 169 to 238 s each on 16 vCPUs (Intel Xeon).", "RPBE single point on a slab in our DFT code, with a search for lower electronic states, 2 runs (138 to 173 atoms): 166 to 218 s each on 16 vCPUs (Intel Xeon).", "searches for saddles and their ends with a learned potential, and not DFT (173 atoms): 48 s on one shared H100.", "a run of our DFT code that needed more memory (173 atoms): 2,025 s on 16 vCPUs (Intel Xeon).", "rev-vdW-DF2 single point on a slab in our DFT code, with a search for lower electronic states (173 atoms): 353 s on 32 vCPUs (AMD EPYC).", "rev-vdW-DF2 force constants of an adsorbate by finite differences in our DFT code, 6 runs (173 atoms): 1,722 to 3,225 s each on 16 vCPUs (AMD EPYC, Intel Xeon)."]}